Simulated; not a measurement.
{"formula": "K2TeSe2", "space_group": "Cmc2_1", "property": "relaxed structure and formation energy", "method": {"name": "r²SCAN+rVV10", "program": "dft", "known_error": "On compounds with a large volume per atom in our tests, it missed measured formation enthalpies by 0.06 eV per atom and volumes by 1.7% on average. Its competing phases and elements may have used any of our builds. Put on one zero, their energies agreed within 0.13 meV per atom in nine of ten, but about one magnetic run in fifty ended in another state."}, "notes": ["A learned potential took the relaxation's first steps, and DFT finished it. No distortion of lower symmetry was looked for, except any that an order of spins or orbitals brings, so the crystal may be unstable against one.", "The values with spin–orbit coupling rest on a further run, with no atom moved. All the others leave it out.", "The hull is built from a list of measured and predicted phases of these elements, in the same method. Most of those were relaxed by a learned potential and then loosely by DFT, which in a few left the potential's cell as it was.", "A label such as K1 counts that element's sites, in the structure's order.", "The formation energy is relative to bcc K, trigonal Te and trigonal Se.", "Without spin–orbit coupling, a narrow gap in r²SCAN+rVV10 of a compound of Sb, Te, Hg or Tl can be too wide as well as too narrow."], "values": {"formation_energy_eV_per_atom": -0.977, "energy_above_hull_meV_per_atom": 0, "cohesive_energy_eV_per_atom": 2.93, "band_gap_eV": 0.88, "gap_is_direct": false, "least_direct_gap_eV": 1.09, "density_g_per_cm3": 3.86, "volume_Å3_per_atom": 31.3, "magnetic_order": "none", "formation_energy_with_spin_orbit_eV_per_atom": -0.975, "band_gap_with_spin_orbit_eV": 0.84, "least_direct_gap_with_spin_orbit_eV": 1.02, "dimensions_of_bonding": 3, "is_polar": true, "nearest_neighbours_Å": {"Te–Se": 2.6, "K–Se": 3.36}, "neighbours": {"K1": "6 Se (2 at 3.36, 2 at 3.38 and 2 at 3.59 Å), 2 Te at 3.49 and 3.86 Å and 1 K at 3.65 Å [2 more Te at 4.30 Å]", "K2": "6 Se (2 at 3.38, 2 at 3.42 and 2 at 3.48 Å) and 2 Te at 3.42 and 3.58 Å", "Te": "2 Se at 2.60 Å (96° apart) and 4 K at 3.42 to 3.86 Å", "Se": "1 Te at 2.60 Å and 6 K at 3.36 to 3.59 Å"}, "lowest_mixture_of_other_formulas": [{"formula": "K2TeSe3", "space_group": "C2/c", "share_of_atoms": 0.6, "formation_energy_eV_per_atom": -0.832, "structure_is_by_analogy": true}, {"formula": "K2TeSe", "space_group": "Pnma", "share_of_atoms": 0.4, "formation_energy_eV_per_atom": -1.077, "structure_is_by_analogy": true}], "energy_above_that_mixture_meV_per_atom": -47}, "structure": {"cell": {"a": 7.807, "b": 10.419, "c": 7.697}, "sites": [["K", "4a", 0, 0.0802, 0], ["K", "4a", 0, 0.3983, 0.1975], ["Te", "4a", 0, 0.2773, 0.6326], ["Se", "8b", 0.2519, 0.1556, 0.3388]], "relaxed_in": "r²SCAN+rVV10", "before_relaxation": {"source": "a calculated one, made by putting other elements into a structure from the Materials Project or the Crystallography Open Database and relaxing it with the learned potential PET-OMat", "space_group": "Cmc2_1", "cell": {"a": 7.948, "b": 10.75, "c": 7.84}, "sites": [["K", "4a", 0, 0.0796, 0], ["K", "4a", 0, 0.4018, 0.1953], ["Te", "4a", 0, 0.2755, 0.6336], ["Se", "8b", 0.2499, 0.1623, 0.3369]]}}, "notes_on_the_results": {"notes": ["Another structure of this formula, one built by analogy with a form of K₂PtSe₂, in space group Imm2, lies 17 meV per atom above the crystal.", "The relaxed crystal is itself among the listed phases, one from our own calculations.", "No moments survive from a start with parallel spins.", "The band gap is indirect, from a point near k = (0, 1, 0.22) to a point near k = (0, 0.31, 0). The least direct gap lies at a point near k = (0, 1, 0.11). Here k is in the reciprocal axes of the conventional cell."]}, "run_times": {"relaxation_and_ground_state": ["r²SCAN+rVV10 single point, 3 runs (10 atoms): from 13 s (32 k-points, spin-polarised) to 14 s (48 k-points) on 4 vCPUs, summing to 41 s.", "r²SCAN+rVV10 relaxation (10 atoms, 60 k-points, 6 steps): 70 s on 4 vCPUs (Intel Xeon Platinum 8259CL).", "r²SCAN+rVV10 single point with band energies (10 atoms, 72 k-points, bands at 77 k-points): 9 s on 16 vCPUs (AMD EPYC).", "r²SCAN+rVV10 single point with band energies, 2 runs (10 atoms, 72 k-points): 11 s (bands at 13 k-points) and 35 s (bands at 25 k-points) on 4 vCPUs.", "r²SCAN+rVV10+SOC single point with band energies (10 atoms, 48 k-points, bands at 15 k-points): 16 s on 16 vCPUs (AMD EPYC).", "Together these used 17 vCPU-minutes."]}}